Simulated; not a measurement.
{"material": "TiC on InAlP₂(001)", "family": "semiconductors under one contact", "design": {"semiconductor": "InAlP2", "face": "(001)", "contact": "TiC"}, "name": "TiC on InAlP₂(001)", "semiconductor": "InAlP2", "semiconductor_face": "(001)", "contact": "TiC", "contact_structure": "rock salt", "contact_space_group": "Fm-3m", "spin": "none, so any magnetic order is left out", "terminating_element": null, "segregated_element": null, "method": "Periodic cells of alternating semiconductor and contact, each with two interfaces and its own orientation of the contact, which takes the strain. The learned potential PET-MAD chose each cell's endings and arrangement. Our DFT code then relaxed all but the semiconductor's middle in r²SCAN (PAW, 480 eV). A barrier joins r²SCAN's Fermi level to the bulk's HSE06 band edges through the electrostatic potential in that middle, with spin–orbit coupling in the valence edge. It and the interface energy are means of the cell's two interfaces. The interface energy is against the bulk semiconductor and the strained contact, whose strain energy is the learned potential's, at the chemical potentials given, which are in the middle of any range that is left free, and against the pure element for any added atoms. That with no reservoir has each cell at the potentials that favour it least, of those that the two crystals allow with the difference between the two mixed elements held as given. A relaxation has settled once its forces are under 0.12 eV/Å and the next step promises under 0.03 eV, or once they are under 0.35 eV/Å and two steps have gained under 0.03 eV.", "check_against_measurements": {"summary": "The calculated electron barriers were compared with 84 published values, for cleanly laid metals and a few silicides on 16 semiconductors, and their difference between two semiconductors under one contact was 0.42 eV off (root mean square), or 0.38 eV without two partly finished cases. Diamond, SiC, GaN and ZnO were then set aside, as their barriers had been 0.6 to 1.2 eV off in separate checks of changing the contact, and on the other eleven it was 0.30 eV off, against 0.58 eV for predicting none, with barriers that were 0.16 eV too low on average, and nearly 0.4 eV on ZnS, ZnTe and CdTe. The difference between two contacts on one III–V crystal was worse than predicting none, and so was that between two nitrides or other such compounds on Si or Ge. On Ge, counting a later comparison, six of the seven contacts that were calculated under 0.35 eV measure 0.49 to 0.60. The ordered alloys, InAs, GaSb, AlSb, AlP, BP, BAs, BeTe, CdSe, the polar faces of CdS, compound contacts on any of these but Si and Ge, hole barriers, interface energies and the effect of changing the face are unchecked.", "properties": {"electron barrier": {"bar": "missed, with an error in a change of 0.42 eV, against a bar of 0.40 and 1.50 for predicting no change, once two partly finished cases are counted", "least_change_taken_as_resolved": "0.45 eV"}}, "failed": {"a barrier's change between two contacts on one III–V crystal": "an error in a change of 0.22 eV, against a bar of 0.40 and 0.17 for predicting no change", "a barrier's change between two nitrides or other such compounds on Si or Ge": "an error in a change of 0.36 eV, against a bar of 0.40 and 0.26 for predicting no change"}}, "notes": ["every interface is clean and at 0 K; the search lets the outer 3 to 4 Å of each crystal mix, which for a reactive metal can take up most or all of the contact, as that may be only 11 Å thick", "the search is short and can miss the lowest arrangement, and the barriers have no image lowering or band bending", "the k-mesh is shifted to leave out the zone's centre, so states at a band's very edge aren't sampled; a negative barrier means that the Fermi level lies in the band, and its size is rough", "VASP supplied the band edges' small steps from the k-mesh to the true extrema, and the spin–orbit shift", "the two mixed elements' chemical potentials differ as the energies of formation of InP and AlP do, or as nearly as the contact allows", "InAlP₂ is an ordered crystal, which stands for the alloy with equal parts"], "caution": "Some of these results are doubtful; see the notes after them.", "electron_barrier_eV": 0.9, "hole_barrier_eV": 1.33, "hse06_band_gap_eV": 2.23, "interface_energy_J_per_m2": 0.74, "interface_energy_with_no_reservoir_J_per_m2": 1.88, "values_are": "means over the cells", "cells_without_a_result": 0, "barrier_standard_error_eV": 0.16, "barrier_standard_error_is": "from the difference between a cell's two interfaces", "chemical_potentials_against_the_elements_eV": {"In": -0.36, "Al": -1.1, "P": -0.36, "Ti": -1.04, "C": -1.04}, "cells": [{"contact_face": "(111)", "contact_strains_percent": [3.1, -3.7], "area_angstrom2": 96.6, "formula": "C60Al23In25P55Ti73", "electron_barrier_eV": 0.85, "hole_barrier_eV": 1.38, "interface_energy_J_per_m2": 0.51, "rough_electron_barriers_at_the_semiconductors_upper_and_lower_faces_from_the_field_in_its_middle_eV": [1.07, 0.64], "k_mesh": [4, 4, 1], "largest_force_eV_per_angstrom": 0.04, "relaxation_settled": true, "thickest_mixed_layer_angstrom": 0.9, "contact_atoms": 133, "contact_atoms_over_3.6_angstrom_from_the_semiconductors": 85, "structure_from_the_learned_potential": {"lattice_angstrom": [[4.012, 8.024, 0.0], [-8.024, 8.024, 0.0], [-3.776, 2.007, 39.084]], "species": ["Ti", "Ti", "Ti", "Ti", "Ti", "Ti", "Ti", "Ti", "Ti", "Ti", "Ti", "Ti", "C", "C", "C", "C", "C", "C", "C", "C", "C", "C", "C", "C", "Ti", "Ti", "Ti", "Ti", "Ti", "Ti", "Ti", "Ti", "Ti", "Ti", "Ti", "Ti", "P", "P", "P", "P", "P", "P", "P", "In", "Ti", "In", "In", "In", "In", "In", "P", "P", "P", "P", "P", "P", "Al", "Al", "Al", "Al", "Al", "Al", "P", "P", "P", "P", "P", "P", "In", "In", "In", "In", "In", "In", "P", "P", "P", "P", "P", "P", "Al", "Al", "Al", "Al", "Al", "Al", "P", "P", "P", "P", "P", "P", "In", "In", "In", "In", "In", "In", "P", "P", "P", "P", "P", "P", "Al", "Al", "Al", "Al", "Al", "Al", "P", "P", "P", "P", "P", "P", "In", "In", "In", "In", "In", "In", "P", "P", "P", "P", "P", "P", "Al", "Al", "Al", "Al", "Al", "In", "P", "P", "P", "P", "P", "P", "Ti", "Ti", "Ti", "Ti", "Ti", "Ti", "Ti", "Ti", "Ti", "Ti", "Ti", "Ti", "C", "C", "C", "C", "C", "C", "C", "C", "C", "C", "C", "C", "Ti", "Ti", "Ti", "Ti", "Ti", "Ti", "Ti", "Ti", "Ti", "Ti", "Ti", "Ti", "C", "C", "C", "C", "C", "C", "C", "C", "C", "C", "C", "C", "Ti", "Ti", "Ti", "Ti", "Ti", "Ti", "Ti", "Ti", "Ti", "Ti", "Ti", "Ti", "C", "C", "C", "C", "C", "C", "C", "C", "C", "C", "C", "C", "Ti", "Ti", "Ti", "Ti", "Ti", "Ti", "Ti", "Ti", "Ti", "Ti", "Ti", "Ti", "C", "C", "C", "C", "C", "C", "C", "C", "C", "C", "C", "C"], "cartesian_positions_angstrom": [[0.269, 8.172, -15.869], [-1.061, 5.491, -15.858], [-1.395, 10.85, -15.856], [1.962, 5.476, -15.843], [-2.744, 8.172, -15.834], [-2.396, 2.824, -15.839], [3.294, 8.165, -15.815], [-4.059, 5.507, -15.822], [-4.401, 10.842, -15.816], [-3.066, 13.526, -15.807], [0.619, 2.796, -15.804], [-5.739, 8.17, -15.786], [0.39, 6.368, -14.562], [-1.318, 9.076, -14.546], [-5.927, 11.693, -14.514], [-2.931, 11.752, -14.502], [0.069, 11.722, -14.493], [-2.635, 6.405, -14.475], [-0.936, 3.674, -14.467], [1.703, 9.059, -14.459], [-5.643, 6.414, -14.398], [-4.661, 14.374, -14.402], [-4.29, 9.09, -14.392], [-7.324, 9.055, -14.364], [-1.133, 7.277, -13.471], [0.533, 4.612, -13.459], [1.787, 7.273, -13.459], [-1.449, 12.642, -13.442], [0.144, 9.965, -13.444], [-2.771, 9.977, -13.408], [-2.431, 4.625, -13.385], [-4.481, 12.567, -13.347], [-7.214, 7.303, -13.342], [-0.934, 1.955, -13.331], [-5.849, 9.964, -13.307], [-4.136, 7.343, -13.305], [-0.766, 5.538, -11.671], [-2.689, 2.943, -11.643], [-2.22, 8.382, -11.517], [-6.084, 11.869, -11.519], [-5.813, 7.997, -11.444], [-2.689, 12.272, -11.418], [2.434, 7.751, -11.17], [-3.332, 5.799, -10.94], [-0.081, 7.453, -10.639], [-2.086, 10.328, -9.876], [-5.943, 9.963, -9.853], [-2.267, 14.139, -9.726], [2.101, 5.652, -9.689], [2.135, 9.82, -9.635], [-0.136, 6.135, -8.446], [-4.01, 5.955, -8.465], [-0.051, 9.973, -8.323], [-4.001, 10.042, -8.246], [0.121, 2.035, -8.224], [-4.08, 14.033, -8.048], [-3.968, 7.964, -7.083], [-3.991, 4.011, -7.069], [-0.029, 4.138, -7.07], [-0.018, 7.992, -6.987], [0.005, 0.047, -6.884], [-4.004, 11.994, -6.873], [-1.95, 12.023, -5.693], [-5.955, 8.008, -5.712], [1.955, 4.026, -5.696], [1.982, 8.047, -5.674], [-2.006, 4.021, -5.74], [-2.022, 8.002, -5.705], [-2.006, 10.03, -4.14], [-6.018, 6.018, -4.14], [-6.018, 10.03, -4.14], [2.006, 6.018, -4.14], [2.006, 10.03, -4.14], [-2.006, 6.018, -4.14], [0.0, 10.03, -2.588], [-4.012, 6.018, -2.588], [-4.012, 10.03, -2.588], [-4.012, 14.041, -2.588], [0.0, 2.006, -2.588], [0.0, 6.018, -2.588], [0.0, 12.035, -1.294], [-4.012, 8.024, -1.294], [-4.012, 12.035, -1.294], [0.0, 0.0, -1.294], [0.0, 4.012, -1.294], [0.0, 8.024, -1.294], [-2.006, 12.035, 0.0], [-6.018, 8.024, 0.0], [2.006, 4.012, 0.0], [2.006, 8.024, 0.0], [-2.006, 4.012, 0.0], [-2.006, 8.024, 0.0], [-2.006, 10.03, 1.552], [-6.018, 6.018, 1.552], [-6.018, 10.03, 1.552], [2.006, 6.018, 1.552], [2.006, 10.03, 1.552], [-2.006, 6.018, 1.552], [0.0, 10.03, 3.104], [-4.012, 6.018, 3.104], [-4.012, 10.03, 3.104], [-4.012, 14.041, 3.104], [0.0, 2.006, 3.104], [0.0, 6.018, 3.104], [0.0, 12.035, 4.398], [-4.012, 8.024, 4.398], [-4.012, 12.035, 4.398], [0.0, 0.0, 4.398], [0.0, 4.012, 4.398], [0.0, 8.024, 4.398], [-2.014, 12.082, 5.698], [-6.02, 8.013, 5.715], [2.017, 4.008, 5.719], [2.008, 8.024, 5.704], [-2.005, 3.913, 5.66], [-2.007, 8.049, 5.676], [-2.013, 5.961, 7.083], [-2.007, 10.074, 7.216], [2.065, 6.031, 7.27], [-6.018, 10.013, 7.277], [-1.999, 1.967, 7.318], [-2.076, 14.06, 7.325], [-0.055, 5.987, 8.648], [-3.945, 5.941, 8.681], [-3.975, 10.031, 8.823], [-0.045, 10.039, 8.831], [0.019, 2.006, 8.862], [-4.046, 14.146, 8.942], [-3.768, 7.931, 9.927], [-0.172, 7.944, 9.94], [-0.025, 4.061, 10.018], [-4.063, 12.074, 10.093], [-4.011, 4.044, 10.119], [0.009, 0.164, 10.715], [-1.962, 3.961, 11.401], [-2.063, 12.311, 11.399], [1.921, 4.067, 11.422], [-1.962, 7.64, 11.433], [1.401, 7.538, 11.539], [-5.309, 7.62, 11.561], [-1.814, 5.709, 13.27], [-4.885, 5.707, 13.271], [-0.118, 3.05, 13.278], [-0.4, 8.313, 13.284], [1.253, 5.705, 13.294], [-3.481, 8.315, 13.302], [-3.766, 13.645, 13.303], [0.928, 11.052, 13.381], [2.593, 8.362, 13.388], [-5.194, 11.021, 13.408], [-6.504, 8.354, 13.412], [-2.126, 11.012, 13.424], [-3.352, 6.566, 14.352], [-0.326, 6.576, 14.356], [2.708, 6.556, 14.378], [-0.659, 11.927, 14.393], [-3.682, 11.922, 14.398], [-1.985, 9.218, 14.406], [1.028, 9.268, 14.407], [-6.365, 6.546, 14.41], [-5.015, 9.247, 14.441], [-1.663, 3.914, 14.444], [0.005, 1.3, 14.443], [1.335, 3.902, 14.457], [-0.22, 4.798, 15.754], [-1.892, 7.465, 15.749], [-3.229, 4.8, 15.762], [-1.548, 2.128, 15.772], [-5.24, 12.823, 15.775], [-0.548, 10.124, 15.772], [1.116, 7.464, 15.772], [-4.904, 7.458, 15.776], [-3.902, 15.481, 15.782], [-2.228, 12.818, 15.784], [-3.566, 10.118, 15.789], [-6.583, 10.149, 15.794], [-3.433, 8.356, 16.982], [-1.765, 5.692, 16.978], [-0.097, 3.024, 16.997], [-6.445, 8.358, 16.992], [-4.772, 5.686, 16.982], [0.907, 11.043, 16.988], [2.578, 8.362, 16.986], [-3.769, 13.713, 16.987], [-2.095, 11.034, 16.986], [-0.427, 8.358, 16.975], [1.245, 5.695, 16.983], [-5.103, 11.04, 16.995], [-6.326, 6.587, 18.265], [-0.64, 11.932, 18.26], [1.029, 9.262, 18.261], [2.698, 6.589, 18.262], [-3.648, 11.934, 18.262], [-1.978, 9.258, 18.258], [-0.309, 6.586, 18.256], [1.362, 3.915, 18.263], [-4.991, 9.259, 18.263], [-3.315, 6.584, 18.257], [-1.648, 3.914, 18.261], [0.022, 1.237, 18.264], [-4.867, 7.478, 19.514], [-3.195, 4.804, 19.518], [-1.529, 2.133, 19.52], [-3.868, 15.507, 19.515], [-2.19, 12.829, 19.514], [-0.518, 10.153, 19.515], [1.149, 7.484, 19.515], [-5.202, 12.832, 19.512], [-3.527, 10.153, 19.511], [-1.855, 7.479, 19.513], [-0.189, 4.808, 19.516], [-6.543, 10.155, 19.516], [-3.744, 13.734, 20.762], [-2.064, 11.052, 20.764], [-0.396, 8.382, 20.771], [1.271, 5.711, 20.766], [-5.081, 11.056, 20.756], [-3.402, 8.376, 20.76], [-1.735, 5.703, 20.77], [-0.071, 3.032, 20.774], [-6.421, 8.382, 20.765], [-4.741, 5.7, 20.767], [0.941, 11.052, 20.777], [2.605, 8.383, 20.776], [-6.305, 6.6, 22.036], [-0.613, 11.936, 22.054], [1.057, 9.28, 22.069], [2.725, 6.613, 22.041], [-3.62, 11.952, 22.025], [-1.943, 9.273, 22.038], [-0.272, 6.597, 22.044], [1.386, 3.925, 22.033], [-4.968, 9.273, 22.026], [-3.288, 6.587, 22.039], [-1.619, 3.916, 22.059], [0.037, 1.255, 22.056]]}, "structure_relaxed_in_r2scan": {"lattice_angstrom": [[4.012, 8.024, 0.0], [-8.024, 8.024, 0.0], [-3.766, 2.017, 39.003]], "species": ["Ti", "Ti", "Ti", "Ti", "Ti", "Ti", "Ti", "Ti", "Ti", "Ti", "Ti", "Ti", "C", "C", "C", "C", "C", "C", "C", "C", "C", "C", "C", "C", "Ti", "Ti", "Ti", "Ti", "Ti", "Ti", "Ti", "Ti", "Ti", "Ti", "Ti", "Ti", "P", "P", "P", "P", "P", "P", "P", "In", "Ti", "In", "In", "In", "In", "In", "P", "P", "P", "P", "P", "P", "Al", "Al", "Al", "Al", "Al", "Al", "P", "P", "P", "P", "P", "P", "In", "In", "In", "In", "In", "In", "P", "P", "P", "P", "P", "P", "Al", "Al", "Al", "Al", "Al", "Al", "P", "P", "P", "P", "P", "P", "In", "In", "In", "In", "In", "In", "P", "P", "P", "P", "P", "P", "Al", "Al", "Al", "Al", "Al", "Al", "P", "P", "P", "P", "P", "P", "In", "In", "In", "In", "In", "In", "P", "P", "P", "P", "P", "P", "Al", "Al", "Al", "Al", "Al", "In", "P", "P", "P", "P", "P", "P", "Ti", "Ti", "Ti", "Ti", "Ti", "Ti", "Ti", "Ti", "Ti", "Ti", "Ti", "Ti", "C", "C", "C", "C", "C", "C", "C", "C", "C", "C", "C", "C", "Ti", "Ti", "Ti", "Ti", "Ti", "Ti", "Ti", "Ti", "Ti", "Ti", "Ti", "Ti", "C", "C", "C", "C", "C", "C", "C", "C", "C", "C", "C", "C", "Ti", "Ti", "Ti", "Ti", "Ti", "Ti", "Ti", "Ti", "Ti", "Ti", "Ti", "Ti", "C", "C", "C", "C", "C", "C", "C", "C", "C", "C", "C", "C", "Ti", "Ti", "Ti", "Ti", "Ti", "Ti", "Ti", "Ti", "Ti", "Ti", "Ti", "Ti", "C", "C", "C", "C", "C", "C", "C", "C", "C", "C", "C", "C"], "cartesian_positions_angstrom": [[0.247, 8.157, -15.856], [-1.082, 5.483, -15.854], [-1.41, 10.84, -15.844], [1.941, 5.465, -15.832], [-2.767, 8.161, -15.829], [-2.424, 2.816, -15.823], [3.266, 8.158, -15.807], [-4.076, 5.492, -15.811], [-4.431, 10.838, -15.813], [-3.079, 13.514, -15.795], [0.596, 2.793, -15.807], [-5.77, 8.168, -15.773], [0.365, 6.36, -14.574], [-1.341, 9.069, -14.541], [-5.956, 11.691, -14.508], [-2.958, 11.75, -14.502], [0.048, 11.716, -14.473], [-2.642, 6.389, -14.469], [-0.963, 3.67, -14.45], [1.684, 9.057, -14.434], [-5.665, 6.403, -14.384], [-4.686, 14.373, -14.371], [-4.313, 9.076, -14.395], [-7.344, 9.036, -14.356], [-1.154, 7.266, -13.466], [0.52, 4.602, -13.464], [1.745, 7.257, -13.425], [-1.477, 12.616, -13.435], [0.097, 9.945, -13.404], [-2.795, 9.979, -13.415], [-2.455, 4.61, -13.357], [-4.49, 12.559, -13.342], [-7.242, 7.304, -13.302], [-0.935, 1.939, -13.329], [-5.855, 9.974, -13.298], [-4.181, 7.328, -13.318], [-0.717, 5.609, -11.679], [-2.695, 2.918, -11.604], [-2.152, 8.459, -11.551], [-6.123, 11.844, -11.518], [-5.734, 8.019, -11.445], [-2.726, 12.272, -11.403], [2.608, 7.808, -11.232], [-3.293, 5.804, -10.932], [0.015, 7.615, -10.73], [-2.095, 10.329, -9.861], [-5.936, 9.964, -9.828], [-2.242, 14.156, -9.738], [2.104, 5.697, -9.754], [2.175, 9.808, -9.612], [-0.116, 6.155, -8.471], [-4.006, 5.954, -8.461], [-0.039, 9.942, -8.326], [-3.994, 10.029, -8.218], [0.143, 2.04, -8.184], [-4.082, 14.033, -8.075], [-3.973, 7.948, -7.067], [-3.982, 3.99, -7.079], [-0.007, 4.173, -7.077], [-0.02, 7.969, -6.976], [0.003, 0.039, -6.879], [-3.998, 11.996, -6.874], [-1.944, 12.023, -5.696], [-5.962, 8.005, -5.702], [1.966, 4.029, -5.692], [1.982, 8.045, -5.67], [-1.994, 4.025, -5.744], [-2.023, 8.003, -5.695], [-2.006, 10.03, -4.14], [-6.018, 6.018, -4.14], [-6.018, 10.03, -4.14], [2.006, 6.018, -4.14], [2.006, 10.03, -4.14], [-2.006, 6.018, -4.14], [0.0, 10.03, -2.588], [-4.012, 6.018, -2.588], [-4.012, 10.03, -2.588], [-4.012, 14.041, -2.588], [0.0, 2.006, -2.588], [0.0, 6.018, -2.588], [0.0, 12.035, -1.294], [-4.012, 8.024, -1.294], [-4.012, 12.035, -1.294], [0.0, 0.0, -1.294], [0.0, 4.012, -1.294], [0.0, 8.024, -1.294], [-2.006, 12.035, 0.0], [-6.018, 8.024, 0.0], [2.006, 4.012, 0.0], [2.006, 8.024, 0.0], [-2.006, 4.012, 0.0], [-2.006, 8.024, 0.0], [-2.006, 10.03, 1.552], [-6.018, 6.018, 1.552], [-6.018, 10.03, 1.552], [2.006, 6.018, 1.552], [2.006, 10.03, 1.552], [-2.006, 6.018, 1.552], [0.0, 10.03, 3.104], [-4.012, 6.018, 3.104], [-4.012, 10.03, 3.104], [-4.012, 14.041, 3.104], [0.0, 2.006, 3.104], [0.0, 6.018, 3.104], [0.0, 12.035, 4.398], [-4.012, 8.024, 4.398], [-4.012, 12.035, 4.398], [0.0, 0.0, 4.398], [0.0, 4.012, 4.398], [0.0, 8.024, 4.398], [-2.014, 12.081, 5.699], [-6.022, 8.009, 5.716], [2.015, 4.012, 5.716], [2.009, 8.021, 5.703], [-2.005, 3.924, 5.655], [-2.01, 8.042, 5.674], [-2.018, 5.958, 7.104], [-2.011, 10.066, 7.215], [2.071, 6.03, 7.283], [-6.03, 10.016, 7.276], [-1.983, 1.973, 7.306], [-2.078, 14.055, 7.337], [-0.052, 6.003, 8.659], [-3.951, 5.926, 8.703], [-3.984, 10.026, 8.818], [-0.037, 10.041, 8.815], [0.016, 2.02, 8.872], [-4.046, 14.11, 8.963], [-3.77, 7.934, 9.925], [-0.16, 7.968, 9.946], [-0.035, 4.083, 10.032], [-4.057, 12.035, 10.132], [-4.027, 4.01, 10.146], [0.022, 0.168, 10.76], [-1.976, 3.999, 11.415], [-2.057, 12.348, 11.406], [1.907, 4.068, 11.441], [-1.961, 7.789, 11.445], [1.393, 7.538, 11.563], [-5.292, 7.631, 11.584], [-1.785, 5.691, 13.308], [-4.865, 5.696, 13.306], [-0.122, 3.072, 13.31], [-0.415, 8.341, 13.331], [1.234, 5.684, 13.34], [-3.484, 8.335, 13.339], [-3.758, 13.668, 13.32], [0.921, 11.055, 13.395], [2.596, 8.366, 13.402], [-5.181, 11.015, 13.412], [-6.51, 8.368, 13.42], [-2.103, 10.982, 13.397], [-3.339, 6.577, 14.362], [-0.318, 6.604, 14.4], [2.699, 6.572, 14.396], [-0.662, 11.922, 14.414], [-3.664, 11.935, 14.376], [-1.992, 9.217, 14.453], [1.037, 9.272, 14.427], [-6.356, 6.562, 14.422], [-5.021, 9.249, 14.467], [-1.66, 3.92, 14.466], [0.006, 1.305, 14.457], [1.35, 3.9, 14.473], [-0.218, 4.806, 15.789], [-1.886, 7.47, 15.768], [-3.223, 4.801, 15.786], [-1.544, 2.136, 15.791], [-5.239, 12.826, 15.793], [-0.549, 10.137, 15.79], [1.12, 7.469, 15.794], [-4.903, 7.467, 15.795], [-3.897, 15.495, 15.817], [-2.216, 12.816, 15.786], [-3.556, 10.114, 15.801], [-6.58, 10.157, 15.806], [-3.439, 8.364, 16.978], [-1.764, 5.696, 16.975], [-0.096, 3.032, 16.993], [-6.448, 8.363, 16.985], [-4.772, 5.691, 16.968], [0.906, 11.052, 16.983], [2.586, 8.367, 16.979], [-3.767, 13.72, 16.97], [-2.096, 11.039, 16.972], [-0.421, 8.365, 16.971], [1.248, 5.701, 16.978], [-5.098, 11.048, 16.985], [-6.329, 6.59, 18.254], [-0.644, 11.936, 18.25], [1.024, 9.266, 18.251], [2.694, 6.594, 18.258], [-3.654, 11.936, 18.246], [-1.98, 9.26, 18.25], [-0.312, 6.591, 18.25], [1.359, 3.918, 18.256], [-4.991, 9.262, 18.253], [-3.318, 6.589, 18.243], [-1.65, 3.916, 18.255], [0.019, 1.244, 18.259], [-4.872, 7.484, 19.485], [-3.201, 4.808, 19.493], [-1.534, 2.138, 19.495], [-3.872, 15.511, 19.49], [-2.196, 12.835, 19.484], [-0.524, 10.158, 19.489], [1.145, 7.49, 19.49], [-5.205, 12.838, 19.483], [-3.531, 10.159, 19.484], [-1.86, 7.486, 19.486], [-0.192, 4.814, 19.491], [-6.546, 10.162, 19.488], [-3.75, 13.736, 20.716], [-2.075, 11.054, 20.718], [-0.398, 8.382, 20.727], [1.264, 5.712, 20.726], [-5.088, 11.056, 20.713], [-3.41, 8.378, 20.71], [-1.743, 5.706, 20.72], [-0.079, 3.035, 20.734], [-6.427, 8.383, 20.718], [-4.748, 5.704, 20.72], [0.931, 11.056, 20.73], [2.601, 8.386, 20.736], [-6.315, 6.601, 21.992], [-0.624, 11.938, 22.01], [1.04, 9.284, 22.03], [2.715, 6.617, 21.997], [-3.63, 11.956, 21.982], [-1.952, 9.282, 21.996], [-0.282, 6.603, 21.999], [1.376, 3.931, 21.988], [-4.975, 9.278, 21.976], [-3.297, 6.591, 21.987], [-1.631, 3.918, 22.014], [0.027, 1.257, 22.01]]}}, {"contact_face": "(110)", "contact_strains_percent": [3.6, -2.3], "area_angstrom2": 80.5, "formula": "C47Al20In20P43Ti55", "electron_barrier_eV": 0.95, "hole_barrier_eV": 1.28, "interface_energy_J_per_m2": 0.97, "rough_electron_barriers_at_the_semiconductors_upper_and_lower_faces_from_the_field_in_its_middle_eV": [0.71, 1.19], "k_mesh": [4, 4, 1], "largest_force_eV_per_angstrom": 0.102, "relaxation_settled": true, "thickest_mixed_layer_angstrom": 0.9, "contact_atoms": 102, "contact_atoms_over_3.6_angstrom_from_the_semiconductors": 60, "structure_from_the_learned_potential": {"lattice_angstrom": [[4.012, 8.024, 0.0], [-8.024, 4.012, 0.0], [0.763, -1.1, 37.053]], "species": ["Ti", "Ti", "Ti", "Ti", "C", "C", "C", "Ti", "Ti", "C", "C", "C", "Ti", "Ti", "Ti", "Ti", "Ti", "Ti", "C", "C", "C", "C", "C", "C", "Ti", "Ti", "Ti", "Ti", "C", "Ti", "Ti", "C", "P", "P", "P", "P", "P", "In", "In", "In", "In", "In", "P", "P", "P", "P", "P", "Al", "Al", "Al", "Al", "Al", "P", "P", "P", "P", "P", "In", "In", "In", "In", "In", "P", "P", "P", "P", "P", "Al", "Al", "Al", "Al", "Al", "P", "P", "P", "P", "P", "In", "In", "In", "In", "In", "P", "P", "P", "P", "P", "Al", "Al", "Al", "Al", "Al", "P", "P", "P", "P", "P", "In", "In", "In", "In", "In", "P", "P", "P", "P", "P", "Al", "Al", "Al", "Al", "Al", "Ti", "P", "P", "P", "C", "C", "C", "Ti", "Ti", "Ti", "Ti", "Ti", "Ti", "C", "C", "C", "C", "C", "C", "Ti", "Ti", "Ti", "Ti", "Ti", "Ti", "C", "C", "C", "C", "C", "C", "Ti", "Ti", "Ti", "Ti", "Ti", "Ti", "C", "C", "C", "C", "C", "C", "Ti", "Ti", "Ti", "Ti", "Ti", "Ti", "C", "C", "C", "C", "C", "C", "Ti", "Ti", "Ti", "Ti", "Ti", "Ti", "C", "C", "C", "C", "C", "C", "Ti", "Ti", "Ti", "Ti", "Ti", "Ti"], "cartesian_positions_angstrom": [[-2.991, 5.529, -15.758], [-0.989, 9.539, -15.75], [1.697, 8.201, -15.746], [-0.311, 4.19, -15.751], [-4.66, 8.868, -15.746], [0.692, 6.196, -15.746], [-1.987, 7.531, -15.743], [-5.663, 6.872, -15.738], [-3.662, 10.869, -15.728], [-4.0, 3.519, -15.677], [-1.31, 2.178, -15.673], [-6.671, 4.857, -15.64], [1.994, 5.548, -14.356], [-3.294, 8.17, -14.339], [-2.671, 2.846, -14.283], [0.019, 1.518, -14.214], [-5.314, 4.196, -14.208], [-0.644, 6.879, -14.178], [-4.34, 6.195, -14.156], [1.018, 3.52, -14.138], [3.04, 7.526, -14.119], [-1.632, 4.871, -14.136], [-2.344, 10.202, -14.127], [0.37, 8.856, -14.106], [-2.936, 5.658, -12.792], [-1.101, 9.416, -12.775], [-0.226, 4.352, -12.768], [1.668, 8.038, -12.749], [-1.953, 7.523, -12.725], [-5.614, 6.968, -12.721], [-3.702, 10.722, -12.691], [0.681, 6.218, -12.687], [-6.691, 4.836, -12.13], [-3.768, 3.413, -12.026], [-1.646, 2.422, -12.004], [1.998, 5.443, -11.784], [-3.272, 8.048, -11.68], [-2.074, 10.193, -10.042], [-1.945, 5.715, -10.069], [-5.99, 6.415, -9.911], [-1.997, 1.404, -9.646], [2.024, 6.618, -9.517], [-0.082, 10.039, -8.337], [-3.957, 5.981, -8.366], [0.061, 2.015, -8.292], [-0.086, 6.032, -8.274], [-3.922, 10.036, -8.238], [-4.013, 4.022, -7.029], [-3.988, 7.97, -7.026], [-0.072, 8.05, -6.986], [-0.009, 4.018, -6.989], [-7.955, 4.028, -6.956], [-5.974, 4.015, -5.666], [2.019, 4.011, -5.716], [2.0, 8.031, -5.727], [-2.015, 4.006, -5.7], [-2.034, 8.022, -5.666], [-2.006, 10.03, -4.14], [-6.018, 6.018, -4.14], [2.006, 6.018, -4.14], [-2.006, 2.006, -4.14], [-2.006, 6.018, -4.14], [0.0, 10.03, -2.588], [-4.012, 6.018, -2.588], [-4.012, 10.03, -2.588], [0.0, 2.006, -2.588], [0.0, 6.018, -2.588], [-4.012, 4.012, -1.294], [-4.012, 8.024, -1.294], [0.0, 0.0, -1.294], [0.0, 4.012, -1.294], [0.0, 8.024, -1.294], [-6.018, 4.012, 0.0], [2.006, 4.012, 0.0], [2.006, 8.024, 0.0], [-2.006, 4.012, 0.0], [-2.006, 8.024, 0.0], [-2.006, 10.03, 1.552], [-6.018, 6.018, 1.552], [2.006, 6.018, 1.552], [-2.006, 2.006, 1.552], [-2.006, 6.018, 1.552], [0.0, 10.03, 3.104], [-4.012, 6.018, 3.104], [-4.012, 10.03, 3.104], [0.0, 2.006, 3.104], [0.0, 6.018, 3.104], [-4.012, 4.012, 4.398], [-4.012, 8.024, 4.398], [0.0, 0.0, 4.398], [0.0, 4.012, 4.398], [0.0, 8.024, 4.398], [-6.02, 3.977, 5.756], [2.026, 3.957, 5.677], [2.03, 7.998, 5.688], [-2.03, 4.031, 5.703], [-2.027, 8.101, 5.687], [-2.193, 6.103, 7.187], [2.16, 5.96, 7.199], [-2.004, 1.993, 7.199], [-6.042, 6.004, 7.28], [-2.005, 10.013, 7.376], [-0.032, 5.912, 8.422], [0.092, 9.83, 8.868], [-0.037, 2.123, 8.899], [-4.114, 6.074, 8.922], [-3.987, 10.093, 8.999], [0.53, 7.47, 10.031], [-0.619, 4.336, 10.05], [-3.798, 3.92, 10.102], [-4.508, 8.102, 10.276], [-7.82, 4.191, 10.295], [-2.015, 1.832, 10.677], [1.487, 4.966, 11.343], [-5.813, 3.726, 11.412], [-1.27, 6.53, 11.583], [-0.624, 1.028, 12.005], [-3.837, 7.784, 12.086], [-3.225, 2.453, 12.118], [0.388, 2.907, 12.218], [-4.76, 5.899, 12.217], [2.403, 7.21, 12.219], [-2.971, 9.64, 12.25], [-2.216, 4.321, 12.267], [-0.18, 8.608, 12.326], [-6.21, 6.401, 13.566], [-4.249, 10.434, 13.572], [-0.833, 3.747, 13.608], [-3.563, 5.113, 13.612], [1.097, 7.764, 13.635], [-1.59, 9.149, 13.645], [-7.279, 4.419, 13.658], [-5.233, 8.426, 13.685], [-2.566, 7.128, 13.698], [0.105, 5.767, 13.706], [-1.883, 1.749, 13.693], [-4.519, 3.099, 13.714], [1.445, 5.093, 15.138], [-1.204, 6.426, 15.146], [-0.539, 1.067, 15.158], [-3.905, 7.775, 15.16], [-5.913, 3.765, 15.158], [-3.228, 2.431, 15.184], [-4.906, 5.75, 15.203], [0.46, 3.079, 15.202], [2.45, 7.096, 15.206], [-2.897, 9.801, 15.217], [-2.217, 4.427, 15.219], [-0.221, 8.451, 15.236], [-4.237, 10.447, 16.72], [-6.235, 6.426, 16.713], [1.119, 7.769, 16.72], [-0.88, 3.752, 16.712], [-1.561, 9.113, 16.722], [-3.559, 5.094, 16.713], [-1.887, 1.753, 16.728], [0.118, 5.762, 16.729], [-4.568, 3.096, 16.735], [-2.56, 7.103, 16.722], [-7.238, 4.425, 16.727], [-5.235, 8.438, 16.721], [1.452, 5.093, 18.242], [-0.552, 1.081, 18.266], [-1.221, 6.431, 18.241], [-3.229, 2.42, 18.266], [-3.896, 7.768, 18.242], [-5.904, 3.757, 18.267], [-0.219, 8.443, 18.261], [-2.225, 4.424, 18.255], [-2.893, 9.783, 18.264], [-4.901, 5.758, 18.258], [2.456, 7.106, 18.258], [0.449, 3.084, 18.255], [-0.889, 3.754, 19.798], [1.117, 7.771, 19.806], [-3.566, 5.086, 19.796], [-1.554, 9.112, 19.804], [-6.24, 6.423, 19.796], [-4.227, 10.451, 19.803], [-2.56, 7.101, 19.756], [-4.571, 3.09, 19.793], [-5.234, 8.439, 19.754], [-7.238, 4.425, 19.792], [0.115, 5.765, 19.779], [-1.891, 1.752, 19.78]]}, "structure_relaxed_in_r2scan": {"lattice_angstrom": [[4.012, 8.024, 0.0], [-8.024, 4.012, 0.0], [0.757, -1.09, 36.994]], "species": ["Ti", "Ti", "Ti", "Ti", "C", "C", "C", "Ti", "Ti", "C", "C", "C", "Ti", "Ti", "Ti", "Ti", "Ti", "Ti", "C", "C", "C", "C", "C", "C", "Ti", "Ti", "Ti", "Ti", "C", "Ti", "Ti", "C", "P", "P", "P", "P", "P", "In", "In", "In", "In", "In", "P", "P", "P", "P", "P", "Al", "Al", "Al", "Al", "Al", "P", "P", "P", "P", "P", "In", "In", "In", "In", "In", "P", "P", "P", "P", "P", "Al", "Al", "Al", "Al", "Al", "P", "P", "P", "P", "P", "In", "In", "In", "In", "In", "P", "P", "P", "P", "P", "Al", "Al", "Al", "Al", "Al", "P", "P", "P", "P", "P", "In", "In", "In", "In", "In", "P", "P", "P", "P", "P", "Al", "Al", "Al", "Al", "Al", "Ti", "P", "P", "P", "C", "C", "C", "Ti", "Ti", "Ti", "Ti", "Ti", "Ti", "C", "C", "C", "C", "C", "C", "Ti", "Ti", "Ti", "Ti", "Ti", "Ti", "C", "C", "C", "C", "C", "C", "Ti", "Ti", "Ti", "Ti", "Ti", "Ti", "C", "C", "C", "C", "C", "C", "Ti", "Ti", "Ti", "Ti", "Ti", "Ti", "C", "C", "C", "C", "C", "C", "Ti", "Ti", "Ti", "Ti", "Ti", "Ti", "C", "C", "C", "C", "C", "C", "Ti", "Ti", "Ti", "Ti", "Ti", "Ti"], "cartesian_positions_angstrom": [[-2.988, 5.516, -15.76], [-0.976, 9.546, -15.759], [1.703, 8.208, -15.756], [-0.31, 4.18, -15.749], [-4.651, 8.871, -15.705], [0.704, 6.192, -15.75], [-1.984, 7.533, -15.738], [-5.658, 6.862, -15.735], [-3.647, 10.871, -15.74], [-3.989, 3.516, -15.669], [-1.301, 2.183, -15.659], [-6.666, 4.858, -15.642], [1.992, 5.552, -14.355], [-3.28, 8.148, -14.33], [-2.671, 2.837, -14.277], [0.039, 1.518, -14.22], [-5.312, 4.213, -14.226], [-0.631, 6.883, -14.189], [-4.325, 6.201, -14.13], [1.028, 3.536, -14.12], [3.043, 7.524, -14.119], [-1.622, 4.872, -14.125], [-2.333, 10.188, -14.128], [0.371, 8.862, -14.11], [-2.921, 5.637, -12.777], [-1.114, 9.413, -12.769], [-0.205, 4.368, -12.748], [1.683, 8.055, -12.763], [-1.933, 7.512, -12.74], [-5.624, 6.956, -12.691], [-3.684, 10.745, -12.706], [0.695, 6.236, -12.69], [-6.666, 4.814, -12.129], [-3.798, 3.403, -12.045], [-1.577, 2.399, -12.022], [2.054, 5.468, -11.819], [-3.244, 8.035, -11.666], [-2.105, 10.247, -10.018], [-1.97, 5.698, -10.035], [-6.017, 6.422, -9.899], [-2.0, 1.417, -9.665], [2.001, 6.626, -9.531], [-0.093, 10.04, -8.353], [-3.976, 5.987, -8.353], [0.047, 2.003, -8.277], [-0.099, 6.02, -8.273], [-3.948, 10.042, -8.231], [-4.021, 4.021, -7.027], [-4.002, 7.973, -7.018], [-0.081, 8.047, -6.994], [-0.017, 4.009, -6.983], [-7.975, 4.025, -6.944], [-5.984, 4.013, -5.665], [2.008, 4.01, -5.708], [1.983, 8.03, -5.718], [-2.023, 4.007, -5.695], [-2.039, 8.024, -5.668], [-2.006, 10.03, -4.14], [-6.018, 6.018, -4.14], [2.006, 6.018, -4.14], [-2.006, 2.006, -4.14], [-2.006, 6.018, -4.14], [0.0, 10.03, -2.588], [-4.012, 6.018, -2.588], [-4.012, 10.03, -2.588], [0.0, 2.006, -2.588], [0.0, 6.018, -2.588], [-4.012, 4.012, -1.294], [-4.012, 8.024, -1.294], [0.0, 0.0, -1.294], [0.0, 4.012, -1.294], [0.0, 8.024, -1.294], [-6.018, 4.012, 0.0], [2.006, 4.012, 0.0], [2.006, 8.024, 0.0], [-2.006, 4.012, 0.0], [-2.006, 8.024, 0.0], [-2.006, 10.03, 1.552], [-6.018, 6.018, 1.552], [2.006, 6.018, 1.552], [-2.006, 2.006, 1.552], [-2.006, 6.018, 1.552], [0.0, 10.03, 3.104], [-4.012, 6.018, 3.104], [-4.012, 10.03, 3.104], [0.0, 2.006, 3.104], [0.0, 6.018, 3.104], [-4.012, 4.012, 4.398], [-4.012, 8.024, 4.398], [0.0, 0.0, 4.398], [0.0, 4.012, 4.398], [0.0, 8.024, 4.398], [-6.019, 3.979, 5.745], [2.024, 3.952, 5.674], [2.026, 7.994, 5.694], [-2.03, 4.03, 5.716], [-2.024, 8.057, 5.678], [-2.198, 6.09, 7.235], [2.168, 5.947, 7.198], [-2.004, 1.985, 7.222], [-6.036, 5.999, 7.285], [-1.997, 9.983, 7.329], [-0.017, 5.909, 8.454], [0.061, 9.796, 8.871], [-0.019, 2.093, 8.899], [-4.137, 6.027, 8.965], [-3.953, 10.064, 8.958], [0.604, 7.502, 10.004], [-0.58, 4.315, 10.06], [-3.851, 3.845, 10.128], [-4.48, 8.096, 10.274], [-7.872, 4.138, 10.302], [-1.97, 1.857, 10.706], [1.53, 4.951, 11.354], [-5.851, 3.748, 11.433], [-1.26, 6.558, 11.591], [-0.613, 1.058, 12.059], [-3.842, 7.815, 12.112], [-3.228, 2.457, 12.15], [0.403, 2.917, 12.233], [-4.764, 5.915, 12.201], [2.408, 7.213, 12.234], [-2.971, 9.676, 12.256], [-2.22, 4.333, 12.254], [-0.187, 8.632, 12.327], [-6.208, 6.416, 13.579], [-4.25, 10.451, 13.588], [-0.847, 3.767, 13.612], [-3.562, 5.13, 13.604], [1.099, 7.786, 13.639], [-1.583, 9.157, 13.644], [-7.279, 4.441, 13.702], [-5.224, 8.43, 13.717], [-2.583, 7.138, 13.719], [0.095, 5.774, 13.741], [-1.884, 1.771, 13.716], [-4.514, 3.123, 13.73], [1.447, 5.109, 15.148], [-1.205, 6.44, 15.16], [-0.541, 1.083, 15.173], [-3.903, 7.788, 15.177], [-5.913, 3.775, 15.166], [-3.231, 2.445, 15.19], [-4.902, 5.756, 15.215], [0.456, 3.09, 15.228], [2.446, 7.109, 15.231], [-2.894, 9.818, 15.235], [-2.214, 4.438, 15.239], [-0.225, 8.459, 15.264], [-4.236, 10.459, 16.708], [-6.237, 6.437, 16.699], [1.116, 7.781, 16.712], [-0.881, 3.764, 16.706], [-1.558, 9.128, 16.71], [-3.559, 5.106, 16.702], [-1.888, 1.764, 16.729], [0.113, 5.775, 16.736], [-4.563, 3.11, 16.727], [-2.565, 7.11, 16.717], [-7.237, 4.436, 16.72], [-5.234, 8.441, 16.715], [1.454, 5.106, 18.222], [-0.553, 1.092, 18.245], [-1.222, 6.442, 18.226], [-3.227, 2.432, 18.249], [-3.898, 7.779, 18.23], [-5.902, 3.77, 18.248], [-0.222, 8.454, 18.241], [-2.228, 4.431, 18.236], [-2.894, 9.792, 18.246], [-4.901, 5.768, 18.242], [2.46, 7.115, 18.235], [0.451, 3.091, 18.233], [-0.89, 3.762, 19.772], [1.12, 7.784, 19.773], [-3.565, 5.099, 19.764], [-1.555, 9.121, 19.768], [-6.237, 6.437, 19.765], [-4.227, 10.462, 19.768], [-2.554, 7.105, 19.717], [-4.568, 3.104, 19.748], [-5.241, 8.447, 19.714], [-7.236, 4.436, 19.75], [0.114, 5.771, 19.752], [-1.889, 1.764, 19.732]]}}], "notes_on_the_results": {"notes": ["in cell 1 the two interfaces together are rich in the semiconductor's anions, as the search could choose among a face's endings and add atoms; a real contact with fewer to draw on could have another barrier", "the search could add or remove atoms at the chemical potentials given, as if from a reservoir, and the interface energy includes what that gained; had the two crystals been their only source, with pure elements left over or the alloy's proportions shifted, the same cells would give 1.88 J/m², or less if those elements reacted in turn", "along (001) this ordered alloy is a stack of pure planes, and the search tried only three of each face's four endings, so which parent compound's layer meets the contact, and a surplus of up to a plane, may come from that limit or from only a slight preference"]}, "run_times": ["structure search with the learned potential PET-MAD, 4 runs (185 to 236 atoms): 641 to 1,067 s each on 16 vCPUs (AMD EPYC, Intel Xeon).", "r²SCAN relaxation in our DFT code, 2 runs (185 to 236 atoms): 255 to 463 s each on 16 vCPUs (AMD EPYC, Intel Xeon).", "r²SCAN single point in our DFT code (236 atoms): 516 s on 60 vCPUs (AMD EPYC).", "r²SCAN single point in our DFT code (185 atoms): 282 s on 16 vCPUs (AMD EPYC)."]}